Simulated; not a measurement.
{"formula": "Cu3PS4", "space_group": "Pmn2_1", "property": "an insulator's quasiparticle gap, as photoemission measures it", "method": {"name": "G₀W₀, starting from the crystal as relaxed in r²SCAN", "program": "dft", "settings": {"start": "HSE06"}, "as_run": ["G₀W₀ from HSE06, by the DFT code, on the structure that r²SCAN relaxed in the DFT code, with the screening's full dependence on frequency and without spin–orbit coupling or phonons."], "by_quantity": ["band gap, least direct gap: G₀W₀ from HSE06"], "in_general": "One step of many-body perturbation theory corrects a starting functional's band edges for screened exchange and correlation. Excitons, phonons and spin–orbit coupling, which usually lower absorption edges, are left out. Started from r²SCAN it averaged 0.1 eV above 24 simple solids' measured gaps, and started from HSE06 0.3, scattering by 0.2. Those tests extrapolated the basis, where this calculation takes the DFT code's correction for it, and their errors needn't hold where compact d or f levels form a band edge. The DFT code calculates the quasiparticle levels. Our own scripts extrapolate them in k-points, apply the DFT code's correction for the incomplete basis, interpolate the corrections onto the crystal's denser bands, and for heavy atoms may estimate spin–orbit coupling from its effect in r²SCAN."}, "notes": ["G₀W₀ from HSE06, by the DFT code, on the structure that r²SCAN relaxed in the DFT code, with the screening's full dependence on frequency and without spin–orbit coupling or phonons."], "caution": "Some of these results are doubtful; see the notes after them.", "structure": {"cell": {"a": 7.22, "b": 6.291, "c": 6.038}, "sites": [["Cu", "2a", 0, 0.1514, 0], ["Cu", "4b", 0.2471, 0.3248, 0.4924], ["P", "2a", 0, 0.8256, 0.5027], ["S", "2a", 0, 0.1355, 0.6231], ["S", "2a", 0, 0.8213, 0.158], ["S", "4b", 0.2372, 0.668, 0.6183]], "relaxed_in": "r²SCAN", "starting_structure": "a measured one from the Crystallography Open Database"}, "values": {"band_gap_by_G₀W₀_from_HSE06_in_eV": 2.59, "least_direct_gap_by_G₀W₀_from_HSE06_in_eV": 2.63, "excess_of_the_least_direct_gap_over_the_band_gap_by_G₀W₀_from_HSE06_in_eV": 0.03}, "notes_on_the_results": {"notes": ["Band gap by G₀W₀: 2.59 eV, indirect, from Γ to a point near k = (0, 0, 0.4). The least direct gap is 2.63 eV, at Γ. Other k-points, in another valley or along a flat band, lie so near an edge in energy that whether the gap is direct is too close to tell. Taken at face value, the valence band is 0.02 eV lower at the zone-boundary point k = (0, 0.5, 0) than at Γ, and the conduction band is 0.03 eV higher at Γ than at a point near k = (0, 0, 0.4). In r²SCAN the valence-band top is at the zone-boundary point k = (0, 0.5, 0), where G₀W₀'s band is too near its own top to tell which is higher. Here k is in the reciprocal axes of the conventional cell.", "In HSE06, G₀W₀'s two edge states lie 2.26 eV apart. With bare exact exchange in place of HSE06's exchange and correlation they would lie 9.3 eV apart, so screening takes back 6.7 eV. The quasiparticles' weights Z are 0.76 at the top and 0.79 at the bottom.", "Convergence: 27 k-points, with the screening and the empty bands cut off at 100 eV, give an unconverged 2.25 eV between the final edge states. Extrapolating the mesh, from 8 and 27 points, changes that by +0.02 eV. The DFT code's own correction for the incomplete basis, taken from two further runs on that finer mesh, one without it and one with it and with the program's own choice of bands and screening cutoff, changes those states' separation by +0.33 eV. An edge lies between the mesh's points, where the correction is interpolated. The numerical error is about ±0.25 eV, mostly from the basis. That error's share from the basis isn't measured for this crystal, but is taken as 40% of the correction, and at least 0.25 eV.", "The compact d levels of Cu converge very slowly with the basis in GW, so where they form a band edge, the gap rests on the DFT code's correction for that basis, and may be off by a few tenths of an eV. Spin–orbit coupling changes r²SCAN's gap by under 0.02 eV."], "on_the_method": {"caveats": ["The compact d levels of Cu converge very slowly with the basis in GW, so where they form a band edge, the gap rests on the DFT code's correction for that basis, and may be off by a few tenths of an eV.", "An edge lies between the mesh's points, where the correction is interpolated. The numerical error is about ±0.25 eV, mostly from the basis. That error's share from the basis isn't measured for this crystal, but is taken as 40% of the correction, and at least 0.25 eV."], "uncertainty_of_the_calculation": {"band gap": "0.25 eV"}}}, "run_times": {"this_calculation": ["G₀W₀@HSE06 quasiparticle energies with their ground state (16 atoms, 8 k-points, 709 bands, 100 eV screening cutoff): 1.7 min on 4 vCPUs (AMD EPYC).", "G₀W₀@HSE06 quasiparticle energies with their ground state (16 atoms, 3×3×3 k-mesh, 709 bands, 100 eV screening cutoff): 90 s on 16 vCPUs (AMD EPYC).", "G₀W₀@HSE06 quasiparticle energies without the basis correction, with their ground state (16 atoms, 3×3×3 k-mesh, 709 bands, 100 eV screening cutoff): 78 s on 16 vCPUs (Intel Xeon).", "G₀W₀@HSE06 quasiparticle energies with the basis correction, with their ground state (16 atoms, 3×3×3 k-mesh, 454 bands, 100 eV screening cutoff): 52 s on 16 vCPUs (Intel Xeon).", "r²SCAN single point with band energies, 2 runs (16 atoms, 36 k-points): 13 s (bands at 1 k-point) and 15 s (bands at 7 k-points) on 4 vCPUs (AMD EPYC).", "r²SCAN+SOC single point with band energies (16 atoms, 36 k-points, with a search for the band edges over many further k-points): 26 s on 16 vCPUs (AMD EPYC).", "Together these used 74 vCPU-minutes."]}}